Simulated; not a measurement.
{"material": "amorphous GeO₂", "defect": "interstitial N", "method": "These results are calculated by density functional theory, in the hybrid HSE06 unless a key names another functional. The film is modelled by 6 periodic cells, with no surface, which were chosen from 11 for a low energy and a wide gap. First the learned potential PET-MAD-S 1.6 quenched them from the melt at about 60 K/ps, with springs to keep hot anions from pairing. r²SCAN then aged each by keeping whichever of over 100 local disturbances lowered it, and r²SCAN+rVV10 relaxed it to zero stress. Plain r²SCAN then relaxed its atoms once more. Each site is a random hollow of a cell. The film only relaxes about the defect, and isn't melted or annealed with it, so an impurity that was there during growth may be bonded otherwise. The search can move the defect by a bond or more, and to another place at each charge. Our plane-wave PAW DFT code relaxed each charge at fixed volume and spin, first in r²SCAN (500 eV) from distorted starts and from the neighbouring charges' structures, and then in HSE06 (450 eV) from the best of those, at the k-point (¼, ¼, ¼), with Γ too for the band edges. Spin–orbit coupling and zero-point motion are left out. Charged cells have Kumagai and Oba's correction, and vertical levels that of Gake et al., both in our own code, with the film's dielectric constants from perturbation theory in r²SCAN, at Γ in one to three of its cells.", "known_error": "In our tests, mostly on vacancies, H and main-group guests in oxides and nitrides, a site's thermodynamic level in HSE06 moved by 0.05 eV in VASP at the same structures (root mean square), by 0.2 in a cell four times as large, and by 0.2 with 60% more starts, which moved a mean of six sites by 0.1. Most hardly moved, and a few by 1 eV or more. Those starts moved HSE06's vertical levels by 0.4 eV, and formation energies in both HSE06 and r²SCAN by 0.2, apart from two sites in Si₃N₄. Where we compared them, HSE06's gaps of such cells lay from about 1.5 eV under measured ones (SiO₂ and AlN) to about 1 over (Nb₂O₅), so whether a level near an edge is in a real film's gap isn't settled.", "check_against_measurements": "In HSE06, eleven vertical levels in amorphous oxides were 0.9 eV from measured absorption, photoemission and detrapping energies (root mean square), which misses our bar of 0.6, though an absorption also has the attraction that these leave out. The error in a change was 1.2 eV, against 2.1 for predicting none. HSE06's thermodynamic levels in two silicate glasses failed against redox potentials in melts: under 80% of pairs were in order, and changes were worse than predicting none. A melt compensates each charge and these cells don't, and the errors follow the defect's charge, by about 1 eV for each unit.", "definitions": "A level is the Fermi level at which two relaxed charges are equal in energy, whatever barrier lies between them. A vertical level keeps the atoms of its first charge, and has no attraction between electron and hole. Each method's edges are its own highest filled and lowest empty levels of the same cell with nothing added. They can be tail states, and they and the film's own traps can lie on the miscoordinated atoms that a fast quench leaves. U is the level at which a charge gains an electron less that at which it loses one. It is given only at sites where every carrier is on or beside the defect, so its mean needn't be the difference of the mean levels. A carrier counts as spread if under about half of it lies in a sphere of 15 atoms' volume. So small a cell can't hold a shallow, hydrogen-like state. A state with no unpaired electron is spin-restricted. Each method has its own state of each charge, which is the lowest that it found, except that one with a spread carrier has to be 0.7 eV lower to count, and one with a carrier trapped elsewhere 0.5 eV. Charges that weren't tried can be lower, as the film itself can trap further carriers. A bond is any contact within 0.45 Å of the covalent radii's sum that no third atom bridges at over 80°. Formation energies have the Fermi level at the method's own valence edge, and exchange atoms with N₂ molecules. They leave out what the glass itself gained, where undoing the defect shows a gain. An atom's spin or share is that in its Voronoi cell.", "charges_tried": ["+1", "0", "−1", "−2"], "charges_left_out_as_too_large_for_the_cell": ["−3"], "site": "5 of 6", "place_angstrom": [9.99, 2.74, 5.0], "the_host_cells_atoms_by_number_of_bonds_in_r2scan": {"Ge": {"4": 36}, "O": {"2": 72}}, "structure_before_relaxing_made_from_the_r2scan_host": {"lattice_angstrom": [[12.326, -0.205, -0.277], [-0.206, 11.805, -0.128], [-0.279, -0.127, 11.4]], "positions_angstrom": {"Ge1": [4.34, 6.1, 3.84], "Ge2": [3.3, 0.14, 9.24], "Ge3": [2.19, 4.35, 8.9], "Ge4": [5.08, 2.06, 2.57], "Ge5": [4.16, 5.97, 7.0], "Ge6": [8.89, 7.92, 3.61], "Ge7": [11.45, 9.47, 8.55], "Ge8": [5.05, 1.23, 6.77], "Ge9": [4.36, 2.43, 10.8], "Ge10": [7.1, 5.72, 4.65], "Ge11": [1.97, 9.57, 7.82], "Ge12": [6.59, 3.94, 7.17], "Ge13": [1.63, 4.59, 3.51], "Ge14": [11.07, 9.94, 3.8], "Ge15": [8.91, 7.89, 9.43], "Ge16": [0.25, 2.47, 1.56], "Ge17": [8.96, 4.91, 8.85], "Ge18": [4.72, 11.15, 3.91], "Ge19": [4.97, 8.71, 7.75], "Ge20": [1.49, 6.27, 11.2], "Ge21": [6.52, 8.93, 5.05], "Ge22": [4.21, 7.78, 1.2], "Ge23": [-0.07, 11.8, -0.16], "Ge24": [9.91, 2.14, 8.42], "Ge25": [1.78, 11.07, 4.94], "Ge26": [0.57, 1.84, 8.25], "Ge27": [-0.16, 6.57, 2.27], "Ge28": [1.33, 9.04, 0.97], "Ge29": [6.85, 10.15, 9.62], "Ge30": [10.08, 4.5, 0.68], "Ge31": [7.22, 1.48, 10.13], "Ge32": [10.77, -0.15, 6.56], "Ge33": [2.85, 2.35, 4.96], "Ge34": [10.52, 0.23, 1.87], "Ge35": [8.05, 2.21, 1.78], "Ge36": [7.4, 8.48, 0.58], "O37": [3.23, 10.33, 4.32], "O38": [3.37, 3.57, 9.93], "O39": [3.03, 5.42, 2.92], "O40": [0.95, 1.52, 0.26], "O41": [9.11, 6.57, 8.31], "O42": [0.83, 5.72, 1.1], "O43": [0.9, 7.92, 10.92], "O44": [11.26, 3.22, 0.68], "O45": [4.82, 0.31, 2.57], "O46": [10.51, 10.1, 7.22], "O47": [8.13, 7.38, 10.91], "O48": [8.25, 8.95, 4.89], "O49": [11.92, 1.11, 2.44], "O50": [7.26, 4.5, 8.68], "O51": [7.61, 4.64, 5.91], "O52": [4.96, 4.43, 6.87], "O53": [0.27, 5.69, 3.72], "O54": [1.84, 3.76, 5.03], "O55": [7.19, -0.01, 9.24], "O56": [3.48, 6.52, 0.2], "O57": [4.59, 0.12, 8.04], "O58": [5.86, 2.55, 9.88], "O59": [3.05, 9.11, 1.33], "O60": [0.45, 8.76, 8.11], "O61": [2.81, 5.73, 8.04], "O62": [5.49, 0.42, 5.3], "O63": [8.57, 6.21, 3.86], "O64": [5.26, 9.51, 9.26], "O65": [1.95, 0.91, 4.52], "O66": [11.51, 1.82, 9.05], "O67": [6.77, 2.4, 2.94], "O68": [8.04, 8.41, 2.18], "O69": [6.19, 7.2, 5.11], "O70": [1.93, 1.17, 9.05], "O71": [0.47, 10.14, 4.3], "O72": [5.85, 9.59, 6.51], "O73": [3.6, 6.4, 5.4], "O74": [4.69, 7.49, 2.85], "O75": [10.52, 8.55, 9.69], "O76": [5.76, 5.04, 3.75], "O77": [10.76, 0.04, 0.12], "O78": [9.85, 3.79, 7.83], "O79": [0.74, 10.65, 0.89], "O80": [4.7, 2.92, 1.1], "O81": [6.48, 2.19, 7.13], "O82": [3.96, 0.72, 10.73], "O83": [5.35, 7.01, 7.78], "O84": [0.32, 8.25, 2.21], "O85": [8.77, 2.19, 9.74], "O86": [7.5, 10.12, -0.07], "O87": [5.73, 8.04, 0.39], "O88": [-0.04, 0.96, 6.87], "O89": [5.91, 9.89, 3.72], "O90": [9.18, 1.11, 2.51], "O91": [10.6, 8.24, 3.83], "O92": [9.54, 0.94, 7.18], "O93": [7.43, 1.29, 0.43], "O94": [7.95, 9.15, 8.67], "O95": [2.52, 10.31, 9.31], "O96": [3.27, 8.54, 7.31], "O97": [9.59, 4.95, 10.46], "O98": [1.19, 3.42, 7.83], "O99": [1.78, 10.89, 6.68], "O100": [1.07, 5.17, 9.96], "O101": [1.54, 3.29, 2.34], "O102": [10.51, 5.95, 1.6], "O103": [3.54, 2.09, 6.54], "O104": [10.4, 10.38, 2.26], "O105": [-0.26, 11.12, 9.6], "O106": [10.32, 11.2, 4.77], "O107": [8.61, 3.82, 1.36], "O108": [4.12, 2.75, 3.84], "N109": [9.99, 2.74, 5.0]}}, "gap_in_hse06_ev": 5.19, "gap_in_r2scan_ev": 3.9, "levels": [{"charges": "+1/0", "above_valence_edge_in_hse06_ev": 2.78, "below_conduction_edge_in_hse06_ev": 2.41, "above_valence_edge_in_r2scan_ev": 2.04}, {"charges": "0/−1", "above_valence_edge_in_hse06_ev": 3.69, "below_conduction_edge_in_hse06_ev": 1.5, "above_valence_edge_in_r2scan_ev": 2.78}, {"charges": "−1/−2", "above_valence_edge_in_hse06_ev": 5.14, "below_conduction_edge_in_hse06_ev": 0.05, "above_valence_edge_in_r2scan_ev": 3.9}], "vertical_levels": [{"from_charge": "+1", "to_charge": "0", "above_valence_edge_in_hse06_ev": 4.47, "below_conduction_edge_in_hse06_ev": 0.72}, {"from_charge": "0", "to_charge": "+1", "above_valence_edge_in_hse06_ev": 0.62, "below_conduction_edge_in_hse06_ev": 4.57}, {"from_charge": "0", "to_charge": "−1", "above_valence_edge_in_hse06_ev": 6.26, "below_conduction_edge_in_hse06_ev": -1.07, "notes_on_hse06": ["Here it lies within the conduction band."]}, {"from_charge": "−1", "to_charge": "0", "above_valence_edge_in_hse06_ev": 1.46, "below_conduction_edge_in_hse06_ev": 3.73}, {"from_charge": "−2", "to_charge": "−1", "above_valence_edge_in_hse06_ev": 2.34, "below_conduction_edge_in_hse06_ev": 2.85}], "u_by_charge_in_hse06_ev": {"0": 0.91, "−1": 1.45}, "states_in_hse06": [{"charge": "+1", "unpaired_electrons": 0, "carriers": "on or beside the defect", "lowest_of_the_charges_tried_at_fermi_levels": "below 2.78 eV", "formation_energy_in_hse06_ev": 0.77, "formation_energy_in_r2scan_ev": 1.4, "correction_included_in_hse06_ev": 0.37, "bonds_of_the_added_N": "O at 1.11, Ge at 2.30 Å", "new_bonds_between_anions": ["O90–N109 at 1.12 Å"], "unpaired_electrons_tried_in_either_method": [0, 2], "starts": {"HSE06": 1, "r²SCAN": 31}, "largest_force_ev_per_angstrom": 0.053, "relaxed_positions_of_atoms_that_moved_over_0.15_angstrom": {"Ge3": [2.53, 4.21, 8.94], "Ge7": [11.48, 9.41, 8.4], "Ge9": [4.57, 2.34, 10.86], "Ge14": [10.83, 10.25, 3.69], "Ge16": [-0.03, 2.53, 1.46], "Ge20": [1.66, 6.04, 11.3], "Ge23": [-0.06, 11.66, -0.29], "Ge24": [10.03, 2.19, 8.53], "Ge25": [1.62, 11.11, 4.75], "Ge28": [1.42, 8.9, 0.84], "Ge30": [10.07, 4.67, 0.54], "Ge31": [7.66, 1.39, 10.63], "Ge34": [10.08, 0.19, 1.35], "Ge35": [8.32, 2.63, 2.32], "O37": [3.08, 10.39, 4.14], "O38": [3.95, 3.35, 9.59], "O39": [3.01, 5.24, 2.97], "O40": [0.76, 1.39, 0.4], "O41": [8.88, 6.6, 8.2], "O42": [0.94, 5.63, 1.22], "O43": [1.02, 7.64, 10.89], "O44": [11.33, 3.49, 0.36], "O46": [10.6, 10.08, 7.05], "O48": [8.21, 9.09, 4.84], "O49": [11.09, 1.4, 2.12], "O50": [7.21, 4.35, 8.68], "O55": [7.28, 0.07, 9.59], "O56": [3.62, 6.37, 0.31], "O57": [4.55, 0.04, 7.9], "O58": [6.34, 2.45, 10.92], "O59": [3.12, 9.05, 1.19], "O61": [2.92, 5.73, 8.19], "O63": [8.62, 6.29, 4.04], "O66": [11.66, 1.96, 9.09], "O67": [6.65, 2.47, 2.72], "O68": [7.96, 8.21, 2.2], "O70": [1.98, 1.15, 9.19], "O71": [0.23, 10.51, 3.89], "O75": [10.56, 8.45, 9.51], "O77": [10.71, -0.31, -0.18], "O79": [0.77, 10.48, 0.66], "O80": [4.33, 2.81, 1.08], "O82": [4.25, 0.64, 10.59], "O85": [9.02, 2.21, 9.95], "O90": [10.01, 2.77, 4.83], "O91": [10.53, 8.51, 3.72], "O92": [9.62, 0.93, 7.39], "O93": [8.55, 1.12, 0.96], "O97": [9.53, 5.15, 10.35], "O98": [1.44, 3.39, 7.86], "O99": [1.56, 10.76, 6.46], "O100": [1.49, 4.7, 10.25], "O101": [1.14, 3.15, 2.54], "O104": [9.82, 10.66, 2.29], "O105": [-0.27, 11.1, 9.44], "O106": [10.25, 11.48, 4.8], "O107": [8.61, 3.98, 1.22], "N109": [10.04, 3.11, 3.77]}}, {"charge": "0", "unpaired_electrons": 1, "carriers": "on or beside the defect", "lowest_of_the_charges_tried_at_fermi_levels": "above 2.78 eV and below 3.69 eV", "formation_energy_in_hse06_ev": 3.56, "formation_energy_in_r2scan_ev": 3.44, "bonds_of_the_added_N": "O at 1.27, Ge at 1.88, Ge at 1.89 Å", "new_bonds_between_anions": ["O92–N109 at 1.27 Å"], "atoms_with_most_spin": [{"atom": "O92", "spin": 0.57, "from_the_added_atom_angstrom": 1.3, "bonds": "N at 1.27 Å"}, {"atom": "N109", "spin": 0.38}], "other_minima": [{"uncorrected_energy_over_this_in_hse06_ev": 0.19, "unpaired_electrons": 1}], "unpaired_electrons_tried_in_either_method": [1, 3], "starts": {"HSE06": 2, "r²SCAN": 29}, "largest_force_ev_per_angstrom": 0.028, "relaxed_positions_of_atoms_that_moved_over_0.15_angstrom": {"Ge5": [4.36, 5.67, 6.84], "Ge7": [11.39, 9.6, 8.5], "Ge9": [4.23, 2.44, 10.88], "Ge10": [7.13, 5.66, 4.45], "Ge12": [6.91, 3.77, 6.72], "Ge13": [1.63, 4.52, 3.37], "Ge15": [8.88, 8.04, 9.54], "Ge16": [0.13, 2.62, 1.32], "Ge17": [8.82, 4.97, 8.99], "Ge19": [4.83, 8.51, 7.83], "Ge20": [1.69, 6.55, 11.0], "Ge21": [6.49, 8.8, 5.16], "Ge22": [4.27, 7.93, 1.33], "Ge24": [9.88, 2.27, 8.54], "Ge27": [-0.04, 6.56, 1.96], "Ge28": [1.46, 9.19, 0.96], "Ge29": [6.71, 10.19, 9.65], "Ge31": [7.05, 1.56, 10.13], "Ge32": [10.78, 0.0, 6.47], "Ge36": [7.47, 8.72, 0.74], "O38": [3.01, 3.56, 10.35], "O41": [9.01, 6.63, 8.53], "O42": [0.88, 5.83, 0.66], "O43": [1.08, 8.19, 10.84], "O44": [11.3, 3.45, 0.23], "O46": [10.36, 10.4, 7.36], "O47": [8.23, 7.63, 11.09], "O48": [8.22, 8.88, 5.06], "O49": [11.65, 1.47, 2.28], "O50": [7.34, 4.39, 8.28], "O51": [7.92, 4.46, 5.45], "O52": [5.47, 4.55, 6.13], "O53": [0.32, 5.67, 3.42], "O54": [1.72, 3.63, 4.87], "O55": [6.99, 0.04, 9.29], "O56": [3.59, 6.72, 0.27], "O58": [5.67, 2.62, 9.87], "O59": [3.16, 9.3, 1.33], "O60": [0.32, 8.91, 7.93], "O61": [3.37, 4.58, 7.72], "O63": [8.47, 6.37, 3.57], "O64": [5.2, 9.36, 9.31], "O66": [11.36, 1.5, 9.03], "O68": [8.26, 8.88, 2.25], "O69": [6.25, 7.05, 5.16], "O70": [2.01, 1.26, 8.91], "O71": [0.54, 9.99, 4.45], "O72": [5.71, 9.38, 6.59], "O74": [4.43, 7.6, 3.02], "O76": [5.81, 5.15, 3.44], "O78": [10.09, 3.98, 8.3], "O79": [0.84, 10.79, 0.94], "O83": [5.2, 6.8, 7.89], "O84": [0.46, 8.24, 2.08], "O86": [7.34, 10.28, -0.04], "O87": [5.88, 8.05, 0.72], "O89": [5.96, 9.79, 3.82], "O90": [8.99, 0.74, 2.41], "O92": [8.83, 1.91, 6.04], "O93": [7.3, 1.52, 0.45], "O96": [3.12, 8.38, 7.45], "O97": [8.74, 4.84, 10.72], "O98": [0.85, 3.53, 8.24], "O99": [1.96, 10.88, 6.67], "O100": [1.65, 5.86, 9.44], "O101": [1.46, 3.35, 2.1], "O102": [10.6, 6.01, 1.37], "O104": [10.77, 10.44, 2.22], "O105": [-0.12, 11.08, 9.63], "O107": [8.95, 3.63, 1.79], "N109": [9.57, 1.37, 6.92]}}, {"charge": "−1", "unpaired_electrons": 0, "carriers": "on or beside the defect", "lowest_of_the_charges_tried_at_fermi_levels": "above 3.69 eV and below 5.14 eV", "formation_energy_in_hse06_ev": 7.25, "formation_energy_in_r2scan_ev": 6.22, "correction_included_in_hse06_ev": 0.14, "bonds_of_the_added_N": "O at 1.44, Ge at 1.82, Ge at 1.90 Å", "new_bonds_between_anions": ["O92–N109 at 1.44 Å"], "unpaired_electrons_tried_in_either_method": [0, 2], "starts": {"HSE06": 1, "r²SCAN": 35}, "largest_force_ev_per_angstrom": 0.038, "relaxed_positions_of_atoms_that_moved_over_0.15_angstrom": {"Ge1": [4.5, 6.1, 3.91], "Ge3": [2.51, 4.29, 8.84], "Ge5": [4.77, 5.68, 6.9], "Ge6": [8.83, 7.9, 3.92], "Ge10": [7.11, 5.34, 4.78], "Ge12": [7.74, 3.22, 6.76], "Ge13": [1.76, 4.54, 3.38], "Ge15": [8.88, 8.13, 9.66], "Ge16": [0.17, 2.59, 1.41], "Ge17": [8.87, 5.06, 9.22], "Ge19": [4.88, 8.61, 7.88], "Ge20": [1.73, 6.49, 10.91], "Ge21": [6.39, 8.82, 5.13], "Ge22": [4.25, 7.86, 1.33], "Ge24": [9.98, 2.54, 8.76], "Ge27": [0.01, 6.5, 1.89], "Ge28": [1.47, 9.14, 0.87], "Ge29": [6.7, 10.26, 9.84], "Ge30": [9.95, 4.47, 0.82], "Ge31": [7.19, 1.63, 10.28], "Ge32": [10.73, -0.03, 6.46], "Ge35": [8.08, 2.11, 2.04], "Ge36": [7.45, 8.64, 0.88], "O38": [3.08, 3.5, 10.3], "O39": [3.22, 5.33, 2.97], "O41": [8.83, 6.7, 8.68], "O42": [0.84, 5.79, 0.51], "O43": [1.15, 8.14, 10.75], "O44": [11.27, 3.4, 0.4], "O46": [10.45, 10.27, 7.22], "O47": [8.33, 7.71, 11.25], "O48": [8.13, 8.9, 5.19], "O49": [11.76, 1.36, 2.36], "O50": [7.74, 4.17, 8.27], "O51": [8.1, 3.9, 5.2], "O52": [6.2, 4.88, 6.31], "O53": [0.44, 5.67, 3.37], "O54": [1.7, 3.62, 4.87], "O55": [6.96, 0.1, 9.49], "O56": [3.57, 6.63, 0.29], "O58": [5.84, 2.71, 9.98], "O59": [3.17, 9.25, 1.28], "O61": [3.92, 4.53, 7.88], "O63": [8.55, 6.22, 4.19], "O67": [6.75, 2.23, 3.14], "O68": [8.1, 8.53, 2.46], "O69": [6.08, 7.11, 4.98], "O70": [1.95, 1.22, 8.88], "O71": [0.52, 9.96, 4.35], "O72": [5.66, 9.47, 6.58], "O73": [3.76, 6.04, 5.52], "O74": [4.42, 7.61, 3.02], "O76": [5.89, 5.06, 3.55], "O78": [10.39, 4.25, 8.91], "O83": [5.36, 6.94, 7.97], "O84": [0.47, 8.19, 1.98], "O85": [8.85, 2.11, 10.05], "O86": [7.29, 10.24, 0.17], "O87": [5.86, 7.96, 0.67], "O88": [-0.13, 1.13, 6.84], "O90": [9.06, 0.75, 2.52], "O91": [10.53, 8.26, 4.03], "O92": [9.23, 0.81, 6.89], "O93": [7.33, 1.53, 0.59], "O94": [7.94, 9.4, 8.95], "O96": [3.18, 8.42, 7.5], "O97": [8.59, 4.85, 10.94], "O98": [1.14, 3.56, 8.01], "O100": [1.84, 5.83, 9.33], "O101": [1.53, 3.38, 2.08], "O102": [10.62, 5.98, 1.43], "O104": [10.68, 10.35, 2.22], "O106": [10.46, 11.23, 4.69], "O107": [8.93, 3.63, 1.97], "N109": [9.34, 2.23, 7.09]}}, {"charge": "−2", "unpaired_electrons": 1, "carriers": "on or beside the defect", "lowest_of_the_charges_tried_at_fermi_levels": "above 5.14 eV", "formation_energy_in_hse06_ev": 12.4, "formation_energy_in_r2scan_ev": 10.13, "correction_included_in_hse06_ev": 0.96, "bonds_of_the_added_N": "Ge at 1.85, Ge at 1.88 Å", "atoms_with_most_spin": [{"atom": "N109", "spin": 0.91}], "unpaired_electrons_tried_in_either_method": [1], "starts": {"HSE06": 1, "r²SCAN": 23}, "largest_force_ev_per_angstrom": 0.016, "relaxed_positions_of_atoms_that_moved_over_0.15_angstrom": {"Ge3": [2.39, 4.26, 8.88], "Ge5": [4.73, 5.47, 6.85], "Ge6": [8.86, 8.17, 3.58], "Ge9": [4.22, 2.43, 10.87], "Ge10": [7.16, 5.72, 4.36], "Ge11": [2.02, 9.45, 7.93], "Ge12": [7.4, 3.66, 6.66], "Ge13": [1.63, 4.45, 3.31], "Ge14": [11.13, 10.01, 3.93], "Ge15": [8.91, 8.1, 9.62], "Ge16": [0.08, 2.62, 1.24], "Ge17": [8.82, 5.0, 9.03], "Ge19": [4.96, 8.43, 7.81], "Ge20": [1.77, 6.49, 10.97], "Ge22": [4.24, 7.93, 1.42], "Ge24": [9.75, 2.29, 8.21], "Ge25": [1.82, 10.96, 5.05], "Ge27": [-0.02, 6.52, 1.9], "Ge28": [1.45, 9.16, 0.92], "Ge29": [6.72, 10.26, 9.65], "Ge31": [7.06, 1.66, 10.01], "Ge36": [7.43, 8.85, 0.79], "O38": [2.93, 3.48, 10.36], "O39": [3.09, 5.24, 2.87], "O40": [0.79, 1.53, 0.09], "O41": [8.99, 6.71, 8.63], "O42": [0.93, 5.79, 0.62], "O43": [1.16, 8.13, 10.82], "O44": [11.29, 3.51, 0.21], "O46": [10.74, 9.9, 7.03], "O47": [8.19, 7.75, 11.17], "O48": [8.19, 8.9, 5.03], "O49": [11.59, 1.52, 2.23], "O50": [7.36, 4.56, 8.21], "O51": [8.15, 4.74, 5.33], "O52": [5.81, 4.4, 6.05], "O53": [0.33, 5.62, 3.36], "O54": [1.67, 3.58, 4.82], "O55": [6.81, 0.09, 9.29], "O56": [3.64, 6.72, 0.29], "O57": [4.46, 0.15, 7.96], "O58": [5.63, 2.68, 9.85], "O59": [3.14, 9.3, 1.36], "O60": [0.51, 8.64, 8.19], "O61": [3.82, 4.57, 7.99], "O63": [8.31, 6.55, 3.29], "O64": [5.31, 9.26, 9.29], "O66": [11.37, 1.89, 8.9], "O68": [8.3, 9.15, 2.25], "O70": [1.87, 1.2, 8.91], "O71": [0.49, 10.02, 4.49], "O72": [5.73, 9.4, 6.57], "O73": [3.73, 5.99, 5.48], "O74": [4.26, 7.57, 3.11], "O76": [5.82, 5.17, 3.36], "O78": [10.17, 4.1, 8.51], "O83": [5.45, 6.78, 7.78], "O84": [0.46, 8.2, 2.04], "O85": [8.62, 2.24, 9.62], "O86": [7.21, 10.37, -0.02], "O87": [5.89, 8.09, 0.93], "O90": [8.94, 0.73, 2.35], "O92": [9.55, 0.47, 7.67], "O93": [7.31, 1.61, 0.36], "O94": [8.04, 9.42, 8.86], "O96": [3.24, 8.31, 7.5], "O97": [8.61, 4.9, 10.78], "O99": [1.86, 10.76, 6.78], "O100": [1.75, 5.8, 9.4], "O101": [1.45, 3.31, 2.01], "O102": [10.61, 6.02, 1.31], "O104": [10.85, 10.52, 2.3], "O107": [8.96, 3.62, 1.81], "N109": [9.01, 2.7, 6.56]}}]}